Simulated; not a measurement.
{"formula": "SrRe2O8", "space_group": "P-3m1", "property": "one free layer's structure and bands, and the energy to peel it off the crystal", "method": {"name": "r²SCAN+rVV10, with HSE06 for the gap that is marked so", "program": "dft", "known_error": "In our tests its exfoliation energies lay within the wide scatter of measurements for three crystals and 35% under the one measurement for a fourth, the gaps of 11 monolayers were on average a fifth narrower than tunnelling spectra give on a substrate (which itself narrows them), and the ionisation energies of three dichalcogenides were within 0.15 eV of the usual values on a substrate, so that with the narrow gaps their affinities came out 0.4 to 0.6 eV too large, while wide-gap BN's ionisation energy was 1.5 eV too small. Those tests were all without HSE06."}, "notes": ["The layer's other figures leave out spin–orbit coupling.", "The shortest contact between the crystal's layers is O–O.", "The layer was relaxed with about 14 Å of vacuum between its images, keeping its symmetry, and wasn't tested for distortions or unstable vibrations. Its cell is converged to about 0.3% by its stress, with any steps made between relaxations in fixed cells.", "The space group and the ground state are the bulk crystal's, as are the sizes of the errors in the later notes, though their warnings about the method hold for the layer too.", "The remaining notes are on the crystal's structure and ground state.", "The gap in r²SCAN+rVV10 is typically 20 to 30% too narrow, by our tests."], "caution": "Some of these results are doubtful; see the notes after them.", "structure": {"free_layer": {"layer_group_in_its_standard_setting": "p-3m1", "cell": {"a": 6.499, "b": 6.499, "gamma": 120.0}, "columns": ["element", "x", "y", "height_Å"], "atoms": [["Sr", 0.0, 0.0, 0.0], ["Re", 0.3333, 0.6667, -1.871], ["Re", 0.6667, 0.3333, 1.871], ["O", 0.3333, 0.6667, -3.567], ["O", 0.1877, 0.3754, -1.298], ["O", 0.1877, 0.8123, -1.298], ["O", 0.6247, 0.8123, -1.298], ["O", 0.3754, 0.1877, 1.298], ["O", 0.8123, 0.1877, 1.298], ["O", 0.8123, 0.6247, 1.298], ["O", 0.6667, 0.3333, 3.567]], "relaxed_in": "r²SCAN+rVV10"}, "bulk_crystal": {"cell": {"a": 6.567, "c": 4.841}, "sites": [["Sr", "1a", 0, 0, 0], ["Re", "2d", "1/3", "2/3", 0.3692], ["O", "2d", "1/3", "2/3", 0.7226], ["O", "6i", 0.1883, 0.8117, 0.2606]], "relaxed_in": "r²SCAN+rVV10", "starting_structure": "a calculated one, made by putting other elements into a structure from the Materials Project or the Crystallography Open Database and relaxing it with the learned potential PET-OMat"}}, "values": {"exfoliation_energy_meV_per_Å2": 24.5, "exfoliation_energy_meV_per_atom": 83, "layer_band_gap_eV": 4.85, "layer_gap_is_direct": null, "layer_least_direct_gap_eV": 4.86, "layer_least_direct_gap_at": "Γ", "layer_band_gap_hse06_eV": 5.94, "layer_band_gap_with_spin_orbit_eV": 4.78, "layer_ionisation_energy_eV": 9.1, "layer_electron_affinity_eV": 4.24, "layer_magnetic_order": "none", "layer_thickness_between_outermost_nuclei_Å": 7.13, "layer_strain_when_freed_percent": -1.0, "layer_spacing_in_the_crystal_Å": 4.84, "shortest_contact_between_layers_Å": 3.08}, "ground_state": {"method": "r²SCAN+rVV10", "program": "dft", "energy_above_hull_meV_per_atom": 32, "magnetic_order": "none"}, "notes_on_the_results": {"notes": ["The layer's gap comes out indirect, with its valence top at M and its conduction bottom at Γ, but by under 0.1 eV, too little for the method to settle.", "In HSE06, by the DFT code, at the same positions and without spin–orbit coupling, the layer's gap is 5.94 eV, direct or nearly so. The crystal's gap in HSE06 is 5.51 eV.", "In the DFT code's r²SCAN+rVV10, the layer's gap is 4.78 eV with spin–orbit coupling and 4.85 eV without.", "The remaining notes are on the crystal's structure and ground state.", "The crystal's relaxation moved far from the starting structure.", "The crystal lies 32 meV per atom above another structure of this formula, one built by analogy with a form of SrTc₂O₈, in space group R-3."]}, "run_times": {"this_property": ["r²SCAN+rVV10 single point, 5 runs (11 atoms): from 9 s (16 k-points, cell with vacuum) to 18 s (9 k-points, cell with vacuum) on 4 vCPUs (Intel Xeon), summing to 61 s.", "r²SCAN+rVV10 relaxation in a fixed cell, 3 runs (11 atoms, 16 k-points, cell with vacuum): from 25 s to 33 s (both of those: 6 steps) on 4 vCPUs (Intel Xeon), summing to 85 s.", "r²SCAN+rVV10 single point with band energies, 4 runs (11 atoms, 16 k-points, cell with vacuum): from 6 s to 12 s (both of those: bands at 26 k-points) on 16 vCPUs, summing to 32 s.", "HSE06 single point with band energies, 2 runs (11 atoms, bands at 2 k-points): 10 s (36 k-points) and 11 s (9 k-points, cell with vacuum) on 16 vCPUs (AMD EPYC).", "r²SCAN+rVV10+SOC single point with band energies (11 atoms, 9 k-points, bands at 10 k-points, cell with vacuum): 9 s on 16 vCPUs (AMD EPYC).", "Together these used 26 vCPU-minutes."]}}